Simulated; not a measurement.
{"reaction": "La(SiMe3)Cl2 → LaCl2 + SiMe3", "what": "Loss of SiMe3 from dichloro(trimethylsilyl)lanthanum as a radical, in the gas", "ligands": {"SiMe3": "trimethylsilyl"}, "about": "Each species is calculated as one uncharged molecule in vacuum, in its lowest form found, whatever its form in a real solid, liquid or vapour. Molecules are chosen to fill series, and some have never been made.", "series": ["Loss of SiMe3 from M(SiMe3)Cl2 as a radical, in the gas", "Loss of X from LaCl2X as a radical, in the gas", "Loss of SiMe3 from La(SiMe3)Z2 as a radical, in the gas"], "method": {"program": "The DFT code, in Gaussian basis sets, with all electrons and scalar relativity (X2C).", "structures": "Shapes, conformers and spins were searched with the learned potential OrbMol-v2. The lowest few of each spin were then relaxed in PBE0-D3(BJ), which also gave the harmonic vibrations. That used x2c-TZVPPall on C and H, and the energies' basis on other atoms.", "energies": "Single points on those structures, each with a search for lower electronic states, in x2c-TZVPPall (quadruple zeta from K on) with added diffuse functions, and with no counterpoise correction. Open shells are unrestricted, and so is a singlet where that lowers it. Each species has the spin that is lowest in ωB97M-V, which is the main method. ωB97M(2) is a double hybrid. Its second-order term can fail badly for a partly filled d shell, above all in the first row.", "CCSD(T)": "On restricted Hartree–Fock orbitals, in x2c-TZVPPall, plus MP2's change on going to x2c-QZVPPall with added diffuse functions. Hf to Hg instead have cc-pwCVTZ-PP and cc-pwCVQZ-PP, with core potentials. The valence is correlated, with any shells just under it, and the rest is frozen. It isn't extrapolated to a complete basis.", "thermal_terms": "An ideal gas at 1 bar, of rigid rotors with PBE0-D3(BJ)'s unscaled harmonic vibrations. The entropy of modes under about 100 cm⁻¹ is damped by Grimme's formula. Only one conformer counts, so entropies and free energies of floppy molecules are rough. All the methods share these terms, and the spin–orbit shift.", "charges_and_bond_orders": "Intrinsic charges and spin populations come from the DFT code's own form of intrinsic atomic orbitals, and bond orders are Wiberg–Mayer indices in similar orbitals.", "spin_orbit_coupling": "Its shift is that of self-consistent two-component PBE0, in a triple-zeta basis with spin–orbit core potentials on heavy atoms. A light degenerate radical has its first-order lowering instead, and a free F, Cl or Br atom has its hydride's shift plus that lowering (an atom's from the DFT code's built-in PBE atom)."}, "check_against_measurements": "This reaction counts as unchecked, as the check had too few cases like it. On 30 measured transition metals' bond enthalpies (nearly all to F, Cl or methyl, and none of them to Zr or Hf), ωB97M-V is off by a mean of 18 kJ/mol (4.8%), and passes the marks that were set beforehand.", "check_of_the_search": "Of 139 random reactions that were searched again, with 2.5 times the effort and other random starts, 0 of 263 species and 2 of 32 saddles came out over 4 kJ/mol lower. The largest fall in a barrier was 41 kJ/mol (13%). The reaction enthalpies moved by a mean of 0.1 kJ/mol (0.04%). That leaves out 1 whose repeat hadn't ended.", "products_less_reactants": {"enthalpy_at_298_K_kJ_per_mol": {"ωB97M-V": 240.5, "PBE0-D3(BJ)": 220.7, "r²SCAN-D4": 210.6, "ωB97M(2)": 228.0, "CCSD(T)": 230.2}, "agreement": "The 5 values agree on its sign. They span 30 kJ/mol, or 12% of ωB97M-V's.", "its_parts_kJ_per_mol": {"ωB97M-V electronic energy": 243.5, "spin–orbit shift": 0.0, "PBE0-D3(BJ) zero-point energy": -1.2, "heating to 298 K": -1.8}, "PBE0-D3(BJ)_entropy_at_298_K_J_per_mol_K": 166, "ωB97M-V_Gibbs_energy_at_1_bar_kJ_per_mol": {"298 K": 191, "500 K": 155, "700 K": 119}, "D3(BJ)_dispersion's_part_of_PBE0's_value_kJ_per_mol": 11.1}, "the_broken_bond_in_PBE0-D3(BJ)": {"ligand": "SiMe3", "distances_Å": {"La–Si": 2.868}, "bond_order": 0.82, "relaxed_force_constant_N_per_m": 108, "ligand's_intrinsic_charge_e": -0.21, "ligand's_Bader_charge_e": -0.5, "electronic_energy_to_part_the_unrelaxed_fragments_kJ_per_mol": 250, "their_relaxation_afterwards_kJ_per_mol": {"the rest": -3, "the ligand": -25}}, "ceilings_on_the_rate": {"method": "A rough ceiling, as no path was searched: the equilibrium constant, times the rate at which the two products would rejoin if every collision of hard spheres 5 Å across did so, and at most kT/h. A barrier to rejoining, a change of spin or the need to line up makes the real rate lower, perhaps by powers of ten. It's the forward rate alone, in the high-pressure limit, so a small molecule at a reactor's pressure can be far slower, and a surface far faster. The rates aren't checked against measurements, and an error of 10 kJ/mol changes one 8-fold at 300 °C. The methods share their entropies, whose error can be tenfold too, and isn't in the spread.", "200 °C": {"log10_of_the_rate_per_s": {"ωB97M-V": -7.9, "PBE0-D3(BJ)": -5.7, "r²SCAN-D4": -4.6, "ωB97M(2)": -6.5, "CCSD(T)": -6.8}, "spread_across_methods_in_powers_of_ten": 3.3, "in_ωB97M-V": {"set_by": "the products' parting", "ΔH_kJ_per_mol": 237, "log10_of_the_prefactor_of_exp(−ΔH/RT)_per_s": 18.3}}, "300 °C": {"log10_of_the_rate_per_s": {"ωB97M-V": -3.2, "PBE0-D3(BJ)": -1.4, "r²SCAN-D4": -0.5, "ωB97M(2)": -2.1, "CCSD(T)": -2.3}, "spread_across_methods_in_powers_of_ten": 2.7, "in_ωB97M-V": {"set_by": "the products' parting", "ΔH_kJ_per_mol": 236, "log10_of_the_prefactor_of_exp(−ΔH/RT)_per_s": 18.2}}, "400 °C": {"log10_of_the_rate_per_s": {"ωB97M-V": 0.0, "PBE0-D3(BJ)": 1.6, "r²SCAN-D4": 2.4, "ωB97M(2)": 1.0, "CCSD(T)": 0.8}, "spread_across_methods_in_powers_of_ten": 2.3, "in_ωB97M-V": {"set_by": "the products' parting", "ΔH_kJ_per_mol": 234, "log10_of_the_prefactor_of_exp(−ΔH/RT)_per_s": 18.2}}}, "species": [{"species": "La(SiMe3)Cl2", "name": "dichloro(trimethylsilyl)lanthanum", "formula": "C3H9Cl2LaSi", "spin": "singlet", "starts_relaxed": {"by the learned potential": 24, "by DFT, until clearly higher": 1}, "in_PBE0-D3(BJ)": {"bonds_to_the_centre": [{"ligand": "SiMe3", "count": 1, "distances_Å": {"La–Si": 2.868}, "bond_order": 0.82, "relaxed_force_constant_N_per_m": 108, "ligand's_intrinsic_charge_e": -0.21}, {"ligand": "Cl", "count": 2, "distances_Å": {"La–Cl": 2.589}, "bond_order": 0.99, "relaxed_force_constant_N_per_m": 150, "ligand's_intrinsic_charge_e": -0.41}], "angles_degrees": {"Cl–La–Cl": [126], "Cl–La–Si": [116]}, "centre's_charge_e": {"intrinsic": 1.03, "Bader": 1.94}, "dipole_moment_D": 3.32, "highest_filled_level_eV": -5.83, "orbital_gap_eV": 3.91, "zero_point_energy_kJ_per_mol": 292.8, "entropy_at_298_K_J_per_mol_K": 488, "strongest_harmonic_infrared_bands_[cm⁻¹,km/mol]": [[305, 51], [318, 133], [813, 81], [862, 112], [3033, 43]], "atoms_Å": "La 0.000 0.000 0.000; C 2.894 -2.490 -1.909; Si 2.232 -0.740 -1.642; C 3.259 0.426 -2.718; C 0.489 -0.789 -2.607; H 2.247 -3.240 -1.450; H 3.880 -2.587 -1.448; H 2.998 -2.726 -2.972; H 4.267 0.516 -2.308; H 2.831 1.430 -2.746; H 3.346 0.058 -3.745; H 0.748 -1.104 -3.620; H -0.241 -1.539 -2.261; H -0.025 0.177 -2.740; Cl -0.382 2.544 0.287; Cl -0.946 -1.875 1.514"}}, {"species": "LaCl2", "name": "lanthanum dichloride", "formula": "Cl2La", "spin": "doublet", "⟨S²⟩_in_ωB97M-V": 0.751, "starts_relaxed": {"by the learned potential": 8, "by DFT, until clearly higher": 3}, "in_PBE0-D3(BJ)": {"bonds_to_the_centre": [{"ligand": "Cl", "count": 2, "distances_Å": {"La–Cl": 2.543}, "bond_order": 1.11, "relaxed_force_constant_N_per_m": 169, "ligand's_intrinsic_charge_e": -0.36}], "angles_degrees": {"Cl–La–Cl": [116]}, "centre's_charge_e": {"intrinsic": 0.72, "Bader": 1.41}, "centre's_intrinsic_spin_population": 1.02, "dipole_moment_D": 4.86, "highest_filled_level_eV": -4.35, "orbital_gap_eV": 2.19, "zero_point_energy_kJ_per_mol": 4.2, "entropy_at_298_K_J_per_mol_K": 317, "strongest_harmonic_infrared_bands_[cm⁻¹,km/mol]": [[323, 160]], "atoms_Å": "La 0.000 0.000 0.000; Cl -2.368 -0.686 0.623; Cl 1.252 -1.591 -1.539"}}, {"species": "SiMe3", "name": "trimethylsilyl radical", "formula": "C3H9Si", "smiles": "C[Si](C)C", "spin": "doublet", "⟨S²⟩_in_ωB97M-V": 0.751}], "run_times": ["search over shapes, conformers and spins, with the learned potential OrbMol-v2, 3 runs (3 to 16 atoms): 11 to 57 s each on 4 vCPUs (AMD EPYC).", "PBE0-D3(BJ) relaxations and vibrations, in the DFT code (16 atoms): 386 s on 8 vCPUs (AMD EPYC).", "single points in four functionals, with PBE0's charges and bond orders, in the DFT code (16 atoms): 338 s on 8 vCPUs (AMD EPYC).", "PBE0-D3(BJ) relaxations and vibrations, in the DFT code, 2 runs (3 to 13 atoms): 36 to 355 s each on 4 vCPUs (AMD EPYC).", "single points in four functionals, with PBE0's charges and bond orders, in the DFT code, 2 runs (3 to 13 atoms): 38 to 116 s each on 4 vCPUs (AMD EPYC).", "PBE0 single points without and with spin–orbit coupling, in the DFT code (16 atoms): 29 s on 8 vCPUs (AMD EPYC).", "CCSD(T) in a triple-zeta basis, and MP2 in a quadruple-zeta one, in the DFT code (16 atoms): 266 s on 32 vCPUs (AMD EPYC).", "PBE0 single points without and with spin–orbit coupling, in the DFT code, 2 runs (3 to 13 atoms): 22 to 23 s each on 4 vCPUs (AMD EPYC).", "CCSD(T) in a triple-zeta basis, and MP2 in a quadruple-zeta one, in the DFT code (3 atoms): 99 s on 8 vCPUs (AMD EPYC).", "CCSD(T) in a triple-zeta basis, and MP2 in a quadruple-zeta one, in the DFT code (13 atoms): 49 s on 16 vCPUs (AMD EPYC).", "PBE0-D3(BJ) single points of the two unrelaxed fragments, in the DFT code (3 atoms): 20 s on 4 vCPUs (AMD EPYC)."]}